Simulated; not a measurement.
{"formula": "CuV2Te2O10", "space_group": "P-1", "property": "altermagnetism and spin splitting", "method": {"name": "r²SCAN+U (U = 3 eV on Cu and 1 eV on V)", "program": "dft", "known_error": "Its classing of a given order agreed with a second analysis for all 137 antiferromagnets in our tests, so it is as sure as the calculated order and structure."}, "notes": ["The values leave out spin–orbit coupling.", "The remaining notes are on the crystal's structure and ground state.", "In our tests on ten oxides and oxychlorides of divalent Cu, the gap in r²SCAN with a U missed measured ones by 0.4 eV on average, and was from 1.0 too narrow to 0.4 too wide.", "r²SCAN+U can choose the wrong magnetic order, or give one to a crystal that really has none."], "structure": {"cell": {"a": 4.848, "b": 6.41, "c": 6.406, "alpha": 85.56, "beta": 71.43, "gamma": 71.41}, "sites": [["Cu", "1a", 0, 0, 0], ["V", "2i", 0.3583, 0.3686, 0.882], ["Te", "2i", 0.2822, 0.216, 0.4084], ["O", "2i", 0.0435, 0.2856, 0.0248], ["O", "2i", 0.2778, 0.4145, 0.6169], ["O", "2i", 0.2964, 0.9563, 0.6678], ["O", "2i", 0.3555, 0.8592, 0.1743], ["O", "2i", 0.4054, 0.4203, 0.1728]], "relaxed_in": "r²SCAN+U (U = 3 eV on Cu and 1 eV on V)", "starting_structure": "a calculated one from the Open Quantum Materials Database"}, "values": {"is_altermagnet": false, "largest_spin_moment_within_a_sphere_μB": 0.73}, "ground_state": {"method": "r²SCAN+U", "program": "dft", "energy_above_hull_meV_per_atom": 0, "magnetic_order": "antiferromagnetic"}, "notes_on_the_results": {"notes": ["In the calculated order, spins are parallel out to 4.85 Å, and opposed in all of the Cu–Cu pairs at 6.41 Å and in all at 6.69 Å. The real crystal's pattern can be another.", "It isn't an altermagnet, since a translation takes one spin's atoms to the other's, which makes the two spins' bands the same at every k-point. None of the orders that were searched is one."]}}